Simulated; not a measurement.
{"formula": "Cs6PtSb2", "space_group": "R-3m", "property": "band gap", "method": {"name": "HSE06, without phonons or spin–orbit coupling, but for the values that name the coupling", "program": "dft", "known_error": "In our tests on nine compounds of Pd, Pt or Ir without moments, none an oxide, fluoride or chloride, HSE06 missed the measured gap by 0.3 eV on average, either way."}, "notes": ["The change that spin–orbit coupling makes to the gap is from HSE06 made self-consistent with it.", "Coordinates of k are in the reciprocal axes of the conventional cell."], "caution": "Some of these results are doubtful; see the notes after them.", "structure": {"cell": {"a": 6.379, "c": 33.512}, "sites": [["Cs", "6c", 0, 0, 0.1927], ["Cs", "6c", 0, 0, 0.3067], ["Cs", "6c", 0, 0, 0.4182], ["Pt", "3a", 0, 0, 0], ["Sb", "6c", 0, 0, 0.0798]], "relaxed_in": "r²SCAN+rVV10", "starting_structure": "a calculated one from the Alexandria database"}, "values": {"band_gap_eV": 0.21, "gap_type": "indirect", "valence_top_at": "zone-boundary point k = (0.5, 0, 0.5)", "conduction_bottom_at": "Γ", "least_direct_gap_eV": 0.58, "least_direct_gap_at": "Γ", "band_gap_with_spin_orbit_eV": 0.18, "least_direct_gap_with_spin_orbit_eV": 0.37}, "ground_state": {"method": "r²SCAN+rVV10", "program": "dft", "energy_above_hull_meV_per_atom": 69, "band_gap_eV": 0.0, "band_gap_with_spin_orbit_eV": 0.0, "magnetic_order": "none"}, "notes_on_the_results": {"notes": ["In so narrow a gap the coupling may have inverted the bands, which this calculation doesn't check.", "The remaining notes are on the crystal's structure and ground state.", "The ground state's bands, in r²SCAN+rVV10, touch or overlap only slightly, and that functional can close a real gap.", "Spin–orbit coupling takes the ground state's density of states at the Fermi level from 0.10 to 0.20 per eV per atom."]}, "run_times": {"this_property": ["HSE06 single point with band energies, 6 runs (9 atoms): from 11 s (16 k-points, bands at 4 k-points) to 30 s (49 k-points, bands at 3 k-points) on 16 vCPUs, summing to 1.7 min.", "HSE06+SOC single point with band energies, 3 runs (9 atoms, 25 k-points): from 62 s (bands at 3 k-points) to 80 s (bands at 1 k-point) on 32 vCPUs, summing to 3.4 min.", "Together these used 2.3 vCPU-hours."]}}